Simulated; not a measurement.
{"formula": "La2Ag2Au", "space_group": "Amm2", "property": "optical response and colour of a metal", "method": {"name": "r²SCAN", "program": "dft", "known_error": "In our tests on 21 metals, its reflectance near 633 nm missed the measured one by 4 percentage points in the median, but by 19 to 28 in copper, TiN and AuAl₂, and in an earlier test by 38 in VN."}, "notes": ["The spectrum is that of independent particles, without local fields or spin–orbit coupling. The free electrons' damping isn't calculated, but taken as 0.1 eV. The transitions between bands are smeared by 0.1 eV, and their lifetimes, which would smooth peaks and dips, are left out.", "A reflectance is a flat surface's at normal incidence, and the colour is that of its mirror reflection in daylight. They and ε are means over polarisations. The film is free-standing and has that mean ε, and the sunlight is AM1.5G. The sphere is far smaller than the wavelength, and a value for a range is a mean over photon energy.", "r²SCAN puts the filled d bands of Ag and Au too high, so any transitions from them begin too low, in a true metal by some tenths of an eV. r²SCAN misplaces the f levels of La, so the transitions from or to them are unreliable.", "The lowest plasmon is taken as the first energy at which ε₁ rises through zero with an ε₂ under 2, or under 5 if that zero is sharp. The strongest peak of energy loss can lie far higher. Over 8 eV ε₁ often grazes zero, so the plasmon can be many eV wide, and another zero could have counted. Its energy hasn't been tested against measurement."], "values": {"unscreened_plasma_energy_of_free_electrons_eV": 3.69, "least_unscreened_plasma_energy_over_polarisations_eV": 3.55, "polarisation_of_plasmon_and_onset": "none, as they are those of the mean ε", "lowest_plasmon_eV": 10.66, "interband_onset_eV": null, "reflectance_percent": {"450 nm": 41, "550 nm": 54, "633 nm": 63, "650 nm": 66}, "permittivity_at_633_nm": {"ε1": -7.7, "ε2": 9.5}, "interband_ε2": {"0.5 eV": 75, "0.75 eV": 61, "1 eV": 41, "1.25 eV": 30, "1.5 eV": 18, "2 eV": 9.2, "3 eV": 7.1, "5 eV": 6.6}, "plasmonic_quality_−ε1/ε2_at_633_nm": 0.81, "colour_CIELAB": {"L*": 79, "a*": 1, "b*": 12, "C*": 13}, "sunlight_absorbed_by_an_opaque_piece_percent": 37, "daylight_through_a_10_nm_film_percent": 43, "width_of_hyperbolic_range_eV": 0.0, "absorption_of_a_small_sphere_in_water_um2_per_um3": {"400 to 700 nm": 30, "700 to 1350 nm": 5.0}, "mean_interband_ε2_from_800_to_2500_nm": 43}, "structure": {"cell": {"a": 3.877, "b": 4.435, "c": 15.087}, "sites": [["La", "2a", 0, 0, 0], ["La", "2a", 0, 0, 0.245], ["Ag", "2b", 0.5, 0, 0.43], ["Ag", "2b", 0.5, 0, 0.6217], ["Au", "2b", 0.5, 0, 0.8173]], "relaxed_in": "r²SCAN", "starting_structure": "a calculated one from the Alexandria database"}, "ground_state": {"method": "r²SCAN", "program": "dft", "energy_above_hull_meV_per_atom": 65, "magnetic_order": "none"}, "notes_on_the_results": {"notes": ["The free electrons' plasma energy is 3.69 eV (3.7 along a, 3.8 along b and 3.6 along c). The mean ε₁ first rises through zero at 3.77 eV, but with an ε₂ of 4.9 that is too damped to count as a plasmon. With such a loss a zero counts only if its width is under a fifth of its energy, and this one's width is 1.99 eV. The lowest zero that is sharp, or has little loss, is the plasmon at 10.66 eV.", "Up to 8 eV, the mean ε₂ of the transitions between bands has a local peak of 7.1 at 5.2 eV. It is already over 1 at 0.3 eV, the lowest energy that is looked at, so no onset is given. A clear window, in which it stays under 1 just above the plasmon, is looked for only where the plasmon lies under 5 eV.", "At 633 nm, depending on the polarisation, it reflects 60% along a, 66% along b and 63% along c, a contrast of 6 points.", "Between 0.5 and 5 eV, a small sphere of it in water absorbs with its most prominent peak at 3.68 eV, where its cross-section for each volume is 54 μm² per μm³ and ε is −0.13 + 4.1i for the polarisation that absorbs most. The sphere's plasmon needs ε₁ near −3.5 and a small ε₂.", "From 5.10 eV to 5.74 eV, ε₁ is negative for one polarisation and positive for another, and that is the widest of several such stretches. But to count as hyperbolic it has to be larger in size than ε₂ in both, and no such range is 0.05 eV wide. Within that stretch it comes nearest at 5.28 eV, where ε is −1.9 + 7.0i along a, 0.89 + 6.9i along b and 1.8 + 6.9i along c."]}, "run_times": {"this_property": ["r²SCAN single point with independent-particle optics (5 atoms, 448 k-points, 112-point k-mesh for the optics, 103 bands, k·p interpolation between the k-points): 1.9 min on 4 vCPUs (AMD EPYC)."]}}